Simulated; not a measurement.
{"formula": "Ca4MgSe5", "space_group": "R-3m", "property": "Seebeck coefficient against doping and temperature", "of": {"carriers": "electrons"}, "method": {"name": "Boltzmann equation at a constant relaxation time, on HSE06's bands with spin–orbit coupling, as our own script fitted them to its levels and r²SCAN's", "program": "The DFT code and BoltzTraP2 26.3.1", "known_error": "In our only tests with gaps over 1 eV in r²SCAN, on three oxides and TiCoSb, whose gaps reach 2.2 eV, it fell short of all 14 measured coefficients, typically by a third. Our checks add no k-points between the lines that a note describes, so a value can occasionally be off by several times what they show, above all where many bands cross near an edge, as in a supercell."}, "notes": ["Each mass is that of one parabolic band with as many electrons and the same conductivity or Seebeck coefficient.", "The values without an axis are for grains of all orientations side by side.", "While one sign of carrier conducts, the coefficient depends on how the relaxation time changes with energy, and not on its length. The second set of values has scattering in proportion to the density of states, which in doped crystals missed measurements by more, nearly always falling short, and sometimes had the wrong sign.", "The highest power factor is sought among the dopings of 10¹⁷ to 10²¹ per cm³ that give the coefficient the carriers' own sign, and leave the Fermi level within 0.5 eV of the gap.", "Doping only moves the Fermi level in the static crystal's bands, which is crude at 10²¹ per cm³. Phonon drag and polarons are left out, and whether the crystal can be so doped or so heated isn't calculated.", "The remaining notes are on the crystal's structure and ground state.", "The gap in r²SCAN+rVV10 is typically 20 to 30% too narrow, by our tests."], "values": {"net_doping_per_cm3": [1e+18, 1e+19, 1e+20, 1e+21], "seebeck_coefficient_microvolt_per_K": {"300 K": [-496, -300, -124, -26], "600 K": [-582, -384, -194, -51], "900 K": [-630, -432, -238, -76]}, "seebeck_coefficient_with_scattering_by_density_of_states_microvolt_per_K": {"300 K": [-448, -254, -86, -24], "600 K": [-535, -338, -153, -45], "900 K": [-589, -391, -201, -61]}, "seebeck_coefficient_by_axis_microvolt_per_K": {"a": {"300 K": [-499, -303, -129, -29], "600 K": [-590, -393, -203, -56], "900 K": [-641, -443, -248, -81]}, "c": {"300 K": [-488, -292, -112, -2], "600 K": [-557, -359, -164, -12], "900 K": [-592, -394, -197, -37]}}, "conductivity_over_relaxation_time_1e18_per_ohm_m_s": {"300 K": [0.067, 0.66, 6.4, 45], "600 K": [0.061, 0.61, 5.9, 45], "900 K": [0.056, 0.56, 5.4, 44]}, "conductivity_over_relaxation_time_by_axis_1e18_per_ohm_m_s": {"a": {"300 K": [0.072, 0.71, 7.0, 60], "600 K": [0.069, 0.68, 6.7, 60], "900 K": [0.066, 0.66, 6.5, 59]}, "c": {"300 K": [0.057, 0.57, 5.2, 15], "600 K": [0.046, 0.46, 4.2, 15], "900 K": [0.037, 0.36, 3.3, 15]}}, "fermi_level_above_the_conduction_band_bottom_eV": {"300 K": [-0.08, -0.02, 0.07, 0.32], "600 K": [-0.23, -0.1, 0.03, 0.32], "900 K": [-0.39, -0.21, -0.01, 0.32]}, "conductivity_mass_in_electron_masses": {"300 K": [0.42, 0.42, 0.44, 0.63], "600 K": [0.46, 0.46, 0.48, 0.63], "900 K": [0.5, 0.5, 0.52, 0.64]}, "seebeck_mass_in_electron_masses": {"300 K": [1.0, 1.0, 1.0, 0.85], "600 K": [0.99, 0.99, 0.98, 0.86], "900 K": [0.96, 0.96, 0.95, 0.87]}, "highest_power_factor_over_relaxation_time_1e10_W_per_m_K2_s": {"300 K": 10, "600 K": 23, "900 K": 36}, "doping_at_that_power_factor_per_cm3": {"300 K": 8e+19, "600 K": 2e+20, "900 K": 3e+20}, "seebeck_coefficient_at_that_power_factor_microvolt_per_K": {"300 K": -140, "600 K": -156, "900 K": -163}, "gap_of_these_bands_eV": 2.87}, "structure": {"cell": {"a": 4.114, "c": 50.422}, "sites": [["Ca", "6c", 0, 0, 0.2009], ["Ca", "6c", 0, 0, 0.3974], ["Mg", "3a", 0, 0, 0], ["Se", "3b", 0, 0, 0.5], ["Se", "6c", 0, 0, 0.0983], ["Se", "6c", 0, 0, 0.3038]], "relaxed_in": "r²SCAN+rVV10", "starting_structure": "a calculated one from the Alexandria database"}, "ground_state": {"method": "r²SCAN+rVV10", "program": "dft", "energy_above_hull_meV_per_atom": 14, "magnetic_order": "none"}, "notes_on_the_results": {"notes": ["The bands are r²SCAN's, corrected by a fit to HSE06's own levels at 34 k-points. Near the edges the fit misses a point that is left out of it by about 2 meV, on average.", "The bands have a gap of 2.87 eV, against a gap of 2.41 eV in r²SCAN with spin–orbit coupling.", "The sums count the calculated bands' states within 1.2 eV of the band edges, with BoltzTraP2's limit on the Fermi function's argument (fd._FD_XMAX) set to 60. For the second set, our script finds the mean squared velocity at each energy in bins of 0.005 meV, on up to eight randomly shifted k-meshes.", "BoltzTraP2 interpolated the bands from 1,094 k-points that symmetry leaves distinct, and misses further points near the edges by about 1 meV. The crystal's lattice planes lie up to 16.8 Å apart, so each k-point near a band edge was put on a line of 16 across the zone, at right angles to those planes. As a check, the sums were repeated with lines of half as many, and with a Fourier series that is smoother from one line to the next, each time with other random shifts. That changes the given tables of Seebeck coefficients and conductivities by 1% or less, with a coefficient's size taken as at least 86 μV/K and at most 500."]}, "run_times": {"this_property": ["r²SCAN single point, 2 runs (10 atoms): 7 s (49 k-points) and 12 s (196 k-points) on 4 vCPUs (AMD EPYC).", "r²SCAN single point with band energies, 2 runs (10 atoms, 49 k-points): 8 s (bands at 8 k-points) and 13 s (bands at 28 k-points) on 4 vCPUs (AMD EPYC).", "r²SCAN+SOC single point with band energies, 4 runs (10 atoms, 49 k-points): from 11 s (bands at 24 k-points) to 32 s (bands at 72 k-points) on 16 vCPUs (AMD EPYC), summing to 80 s.", "r²SCAN+SOC single point with band energies (10 atoms, 49 k-points, bands at 4 k-points): 19 s on 4 vCPUs (AMD EPYC).", "Gaussian-process model of a hybrid's correction to the bands, 3 runs: 1 s each on 4 vCPUs (Intel Xeon), summing to 3 s.", "HSE06+SOC single point with band energies, 2 runs (10 atoms, 16 k-points, light settings): 1.9 min (bands at 12 k-points) and 3.2 min (bands at 18 k-points) on 16 vCPUs (AMD EPYC).", "r²SCAN+SOC single point with band energies, 9 runs (10 atoms, 49 k-points): from 26 s (bands at 104 k-points) to 67 s (bands at 103 k-points) on 16 vCPUs, summing to 5.8 min.", "BoltzTraP2, band interpolation and Boltzmann transport, 3 runs (10 atoms, 12 bands): from 22 s (554 irreducible k-points) to 62 s (1,094 irreducible k-points) on 4 vCPUs (AMD EPYC), summing to 2.4 min.", "Together these used 3.5 vCPU-hours."]}}